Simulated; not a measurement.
{"formula": "Sb2S3", "space_group": "Pnma", "property": "an insulator's onset of absorption, refractive index and limiting solar efficiency", "method": {"name": "an absorption spectrum, starting from the crystal as relaxed in r²SCAN+rVV10", "program": "dft", "settings": {"gap": "own", "wavelength": 589, "thickness": 500}, "run_in": "r²SCAN+rVV10", "by_quantity": ["optical gap: r²SCAN+rVV10 with independent particles and r²SCAN+rVV10's gap, where absorption reaches 1 per μm; by direct transitions alone, 0.14 eV above the indirect gap", "birefringence: r²SCAN+rVV10 with independent particles and r²SCAN+rVV10's gap, at long wavelengths; in size", "electronic permittivity: r²SCAN+rVV10 with independent particles and r²SCAN+rVV10's gap; a mean over directions", "refractive index: r²SCAN+rVV10 with independent particles and r²SCAN+rVV10's gap, at long wavelengths; a mean over directions"], "in_general": "Direct transitions are summed as independent particles, usually on r²SCAN's bands, and all are moved by one shift, to the chosen method's least direct gap. Excitons, local fields, phonons and spin–orbit coupling are left out. Abbe numbers are typically a quarter too high, and absorption near the edge is often only half the measured. The DFT code gives the shifted dielectric function and the gap's transitions, from few k-points, since it interpolates by k·p theory. Our own scripts work out the absorption, indices, Kane energy and a film's limiting efficiency under NREL's ASTM G173 spectrum."}, "notes": ["Local fields would lower the index and the absorption most for light polarised perpendicular to its chains. If p, d or f levels of Sb form a band edge, spin–orbit coupling mixes them, which can brighten a weak or forbidden transition, though not one that parity forbids, and can shrink the spread between polarisations."], "values": {"photon_energy_at_which_absorption_reaches_1_per_μm_in_eV": "1.61 (by direct transitions alone, 0.14 eV above the indirect gap)", "height_of_the_onset_of_absorption_above_the_band_gap_in_eV": 0.14, "Kane_energy_of_the_transition_across_the_least_direct_gap_in_eV": 0.0, "spread_of_the_onset_of_absorption_between_polarisations_in_eV": 0.11, "absorption_coefficient_at_589_nm_in_per_μm": 10.62, "limiting_solar_efficiency_of_a_film_500_nm_thick_in_%": 26.9, "refractive_index_at_589_nm": 4.63, "refractive_index_at_589_nm_if_that_lies_below_the_direct_gap": null, "long-wave_refractive_index_by_independent_particles": 3.52, "electronic_permittivity_by_independent_particles": 12.42, "birefringence_at_589_nm": 1.311, "birefringence_at_589_nm_if_that_lies_below_the_direct_gap": null, "long-wave_birefringence_by_independent_particles": 0.606, "Abbe_number": null}, "structure": {"cell": {"a": 11.479, "b": 3.842, "c": 11.214}, "sites": [["Sb", "4c", 0.0289, 0.25, 0.1732], ["Sb", "4c", 0.3526, 0.25, 0.965], ["S", "4c", 0.0496, 0.25, 0.6223], ["S", "4c", 0.2046, 0.25, 0.3091], ["S", "4c", 0.376, 0.25, 0.5608]], "relaxed_in": "r²SCAN+rVV10", "starting_structure": "a measured one from the Crystallography Open Database"}, "notes_on_the_results": {"notes": ["Optical spectrum by independent particles, in the DFT code with r²SCAN+rVV10, without excitons, local fields, phonons or spin–orbit coupling. The least direct gap is the same as in r²SCAN+rVV10, 1.60 eV. The band gap in r²SCAN+rVV10 is 1.47 eV, and without phonons nothing is absorbed between the two.", "The transition across r²SCAN+rVV10's least direct gap, at Γ, is forbidden or nearly so: its Kane energy 2|p|²/m is under 0.01 eV. The first one at that point whose mean Kane energy is 1 eV or more lies 0.19 eV higher.", "Averaged over polarisations, absorption reaches 1 per μm (10⁴ cm⁻¹) at 1.61 eV, which is 0.14 eV above the band gap of 1.47 eV, and 10 per μm at 2.09 eV. At 589 nm (2.10 eV) it is 11 per μm.", "Some polarisation reaches 1 per μm at 1.60 eV, and at 1.71 eV all of them do, a spread of 0.11 eV. By axis, it is first reached at 1.60 eV along a, 1.71 eV along b and 1.60 eV along c.", "Up to 9 eV, the mean ε₂ has a peak of 21 at 3.1 eV.", "With the ions held, the mean permittivity is 12.42 in the static limit, for a long-wave index of 3.52 and a birefringence of 0.606. At 589 nm the mean refractive index is 4.63 (3.91 along a, 5.22 along b and 4.68 along c), with a birefringence of 1.311. That photon's energy lies above the direct gap, so the index there is the real part of a complex one, and can change fast with the wavelength. The mean index rises by 0.3950 from 656 to 486 nm, for an Abbe number of 9.2, which doesn't count, since the crystal absorbs at or near those wavelengths.", "Sunlight (AM1.5G) offers 30.1 mA/cm² above the band gap of 1.47 eV, of which a film 500 nm thick on a mirror, with no reflection at its front, absorbs 25.1 by direct transitions. With only the radiative loss of a perfect absorber with that gap, the film's efficiency would be 26.9%."]}, "run_times": {"this_calculation": ["r²SCAN+rVV10 single point with independent-particle optics, 2 runs (20 atoms, 32 k-points): 32 s (1 k-point for the optics, 35 empty bands) and 8.2 min (91 empty bands) on 4 vCPUs (AMD EPYC)."]}}